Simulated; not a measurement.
{"formula": "YRh4CuSn2", "space_group": "R-3m", "property": "orbital make-up of the electronic states", "method": {"name": "r²SCAN, with Löwdin's projections of the states", "program": "our DFT code", "known_error": "In our tests on 61 crystals, our DFT code and VASP agreed within 0.05 eV on a centre and 1 point on a share nine times in ten, but another choice of orbitals often changes a share by 10 to 60% of itself, and typically moves a centre by 0.1 eV, or by 0.3 for an early metal's d and 0.7 for a metal's p."}, "notes": ["Our DFT code projects the states on free atoms' orbitals, made orthogonal by Löwdin's method, and our own script averages over energy, so counts and shares are approximate.", "A shell's centre is the mean energy of the middle 80% of its filled states, over all its element's atoms, and its marks are the means around their 10% and 90% points. Its count includes its share of the bonds, so a formally empty shell has one too.", "Energies are from the Fermi level, and states are counted down to −12 eV, or −17 for Y 4d, Sn 5s and Sn 5p. A shell may have gaps between its marks, so its centre is a mean and needn't be a level. Weight in a distant band can pull a mark far out, and the centre too.", "Densities of states are of both spins, and are converged to about 5%, except beside narrow peaks and in dips. Those at the Fermi level are averaged over about 0.1 eV, so beside a steep edge they take in its tail.", "The rest of the states lies in shells that aren't named, such as most elements' outer s, or in no orbital, as between the atoms. Most metals' empty p shells aren't projected on, so their neighbours' counts and shares take in part of that weight.", "The d shell of Y is wide enough to take in part of the neighbours' states, so its weight in the filled states and at the Fermi level can be too high.", "These states are calculated without spin–orbit coupling, which would split Sn 5p."], "structure": {"cell": {"a": 4.475, "c": 22.662}, "sites": [["Y", "3a", 0, 0, 0], ["Rh", "6c", 0, 0, 0.1271], ["Rh", "6c", 0, 0, 0.386], ["Cu", "3b", 0, 0, 0.5], ["Sn", "6c", 0, 0, 0.2444]], "relaxed_in": "r²SCAN", "starting_structure": "a calculated one from the Alexandria database"}, "values": {"filled_shells": {"Y 4d": {"electrons_per_atom": 2.1, "centre_eV": -3.25, "lower_mark_eV": -6.9, "upper_mark_eV": -1.2}, "Rh 4d": {"electrons_per_atom": 8.5, "centre_eV": -2.66, "lower_mark_eV": -4.6, "upper_mark_eV": -1.1}, "Cu 3d": {"electrons_per_atom": 9.7, "centre_eV": -2.51, "lower_mark_eV": -3.9, "upper_mark_eV": -1.3}, "Sn 5s": {"electrons_per_atom": 1.3, "centre_eV": -8.64, "lower_mark_eV": -9.6, "upper_mark_eV": -4.1}, "Sn 5p": {"electrons_per_atom": 2.6, "centre_eV": -4.11, "lower_mark_eV": -5.8, "upper_mark_eV": -1.4}}, "states_at_the_fermi_level_per_eV_per_atom": 0.34, "mean_states_per_eV_per_atom_in_ranges_from_the_fermi_level": {"−1.5 to 0 eV": 0.68, "−0.3 to 0 eV": 0.35, "0 to 0.3 eV": 0.51, "0 to 1.5 eV": 0.5}, "shares_at_the_fermi_level_percent": {"Rh 4d": 56, "Sn 5p": 20, "Y 4d": 8, "Cu 3d": 5, "Sn 5s": 2, "the rest": 8}, "states_at_the_fermi_level_per_eV_per_atom_of_its_element": {"Y 4d": 0.23, "Rh 4d": 0.39, "Cu 3d": 0.14, "Sn 5s": 0.024, "Sn 5p": 0.28}}, "ground_state": {"method": "r²SCAN", "program": "our DFT code", "energy_above_hull_meV_per_atom": 22, "magnetic_order": "none"}, "notes_on_the_results": {"notes": ["Within 1.5 eV of the Fermi level the density of states, per eV and atom and averaged over about 0.1 eV, is highest (1.30) at the lower end of that range. Within 1.5 eV of the Fermi level it is lowest (0.33) at −0.35 eV."]}, "run_times": {"this_property": ["Our DFT code, r²SCAN single point with density of states (8 atoms, 9×9×9 k-mesh, 17×17×17 k-mesh for the density of states): 18 s on 16 vCPUs (AMD EPYC)."]}}